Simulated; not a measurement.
{"formula": "InVO4", "space_group": "Pnc2", "property": "lattice thermal conductivity", "of": {"temperature_K": 600}, "method": {"name": "the phonons' Boltzmann equation with three-phonon, four-phonon and isotope scattering, and wave-like tunnelling between branches, on forces from r²SCAN", "program": "The DFT code, phono3py 4.13 and FourPhonon 1.3, with our own scripts for the force constants", "known_error": "In our test of r²SCAN near 300 K on 7 crystals with such strongly damped phonons, it was typically a factor of 1.4 from the measured value, and mostly too low."}, "notes": ["The crystal is taken as perfectly ordered, and any mixing of its elements on one kind of site, as in a solid solution, would usually lower the conductivity, and greatly if their masses differ widely.", "The conductivity is a mean over directions, for the perfect lattice as it is at 0 K, whether or not that survives to this temperature.", "The force constants were fitted to the forces in 118 randomly displaced supercells, with Born charges found by perturbation theory with r²SCAN.", "The strongest bonds set the cubic forces' share, which says little of a loosely held atom.", "The carriers' medians are weighted by the heat that each mode carries, and that of the free path needn't be the product of the other two. These medians follow whichever modes still carry the heat, so more scattering can raise them.", "The carriers' speed along a direction is only its part that way, and the figures that name no direction are of the mean.", "Branches are counted from the lowest at each wavevector.", "The phonons' mesh has 693 wavevectors, and a listed mode's share of the heat is that of all its equivalent wavevectors together. The modes nearest Γ also stand for the longer waves that the mesh misses, so their shares, and those of the lowest frequencies, depend on the mesh.", "Tunnelling between branches is in the conductivity, and is left out of the shares of the heat and of the medians.", "An element's sites are numbered in the order in which the structure lists them.", "Wavevectors q are in the reciprocal axes of the conventional cell.", "The remaining notes are on the crystal's structure and ground state.", "In our tests on thirteen oxides of pentavalent V, the gap in r²SCAN was from 13% narrower than the measured one to 30% wider, and more often wider."], "caution": "Some of these results are doubtful; see the notes after them.", "values": {"conductivity_W_per_m_K": 3.0, "conductivity_by_axis_W_per_m_K": {"a": 4.1, "b": 2.9, "c": 1.9}, "isotopically_pure_conductivity_W_per_m_K": 3.0, "conductivity_in_100_nm_grains_W_per_m_K": 2.5, "conductivity_by_axis_within_one_100_nm_grain_W_per_m_K": {"a": 3.3, "b": 2.4, "c": 1.8}, "frequency_below_which_heat_is_carried_in_100_nm_grains_cm-1": {"50%": 85, "90%": 458}, "percent_of_heat_by_the_lowest_three_branches_in_100_nm_grains": 66, "lattice_thermal_diffusivity_mm2_per_s": 0.89, "isochoric_heat_capacity_MJ_per_m3_K": 3.33, "heat_carriers": {"median_free_path_nm": 8.8, "median_speed_km_per_s": 3.1, "median_lifetime_ps": 2.6, "percent_of_heat_capacity_that_carries_half_the_heat": 0.83}, "heat_carriers_along_the_best_direction": {"median_speed_km_per_s": 2.7, "median_lifetime_ps": 2.9, "percent_of_heat_capacity_that_carries_half_the_heat": 0.39}, "heat_carriers_along_the_worst_direction": {"median_speed_km_per_s": 1.9, "median_lifetime_ps": 1.8, "percent_of_heat_capacity_that_carries_half_the_heat": 0.93}, "frequency_below_which_heat_is_carried_cm-1": {"50%": 73, "90%": 357}, "percent_of_heat_by_frequency_cm-1": {"0 to 100": 65, "100 to 200": 21, "200 to 300": 3, "300 to 400": 3, "400 to 500": 2, "500 to 600": 1, "600 to 700": 3, "over 700": 3}, "percent_of_heat_by_branch": {"1": 22, "2": 24, "3": 26, "4": 4, "5": 4, "6": 2, "7 to 36": 18}, "modes_that_carry_the_most_heat": [{"branch": 3, "at": "q = (1/9, 0, 0)", "equivalent_wavevectors": 2, "frequency_cm-1": 53, "speed_km_per_s": 6.9, "lifetime_ps": 19, "percent_of_heat": 6.3}, {"branch": 3, "at": "q = (0, 1/11, 0)", "equivalent_wavevectors": 2, "frequency_cm-1": 40, "speed_km_per_s": 6.1, "lifetime_ps": 15, "percent_of_heat": 3.2}, {"branch": 3, "at": "q = (1/9, 1/11, 0)", "equivalent_wavevectors": 4, "frequency_cm-1": 71, "speed_km_per_s": 6.8, "lifetime_ps": 5.8, "percent_of_heat": 3.1}, {"branch": 3, "at": "q = (1/9, 1/11, 1/7)", "equivalent_wavevectors": 8, "frequency_cm-1": 83, "speed_km_per_s": 6.2, "lifetime_ps": 3.0, "percent_of_heat": 2.4}, {"branch": 1, "at": "q = (1/9, 0, 0)", "equivalent_wavevectors": 2, "frequency_cm-1": 24, "speed_km_per_s": 3.2, "lifetime_ps": 34, "percent_of_heat": 2.3}, {"branch": 2, "at": "q = (1/9, 0, 0)", "equivalent_wavevectors": 2, "frequency_cm-1": 31, "speed_km_per_s": 4.1, "lifetime_ps": 17, "percent_of_heat": 2.0}, {"branch": 2, "at": "q = (0, 1/11, 0)", "equivalent_wavevectors": 2, "frequency_cm-1": 27, "speed_km_per_s": 4.2, "lifetime_ps": 19, "percent_of_heat": 1.9}, {"branch": 2, "at": "q = (0, 1/11, 1/7)", "equivalent_wavevectors": 4, "frequency_cm-1": 37, "speed_km_per_s": 3.7, "lifetime_ps": 11, "percent_of_heat": 1.8}], "heat_capacity_weighted_anharmonic_linewidth_percent_of_frequency": 4.6, "cubic_forces_at_classical_thermal_displacements_percent_of_harmonic": 20, "four_phonon_percent_of_heat_carrying_phonons_scattering": 15, "tunnelling_percent_of_conductivity": 19}, "structure": {"cell": {"a": 4.983, "b": 4.666, "c": 5.879}, "sites": [["In", "2a", 0, 0, 0], ["V", "2b", 0.5, 0, 0.3796], ["O", "4c", 0.2053, 0.1985, 0.2897], ["O", "4c", 0.35, 0.7393, 0.057]], "relaxed_in": "r²SCAN", "starting_structure": "a calculated one from the Alexandria database"}, "ground_state": {"method": "r²SCAN", "program": "dft", "energy_above_hull_meV_per_atom": 60, "magnetic_order": "none"}, "notes_on_the_results": {"notes": ["The conductivity would be 15% higher without four-phonon scattering, and unchanged in the relaxation-time approximation.", "Our own correction for the longest sound waves, which phono3py's mesh samples poorly, gives 11% of the conductivity.", "The grains' walls are taken to scatter every phonon. The conductivity in grains includes 0.58 W/(m K) of tunnelling, which was calculated again with the walls' scattering added to the modes' widths. The values by axis within one grain include tunnelling.", "Tunnelling isn't calculated again for the mean values without four-phonon scattering and with one isotope of each element, but is held at 0.57 W/(m K).", "By the fitted force constants, the lowest optical mode at Γ is 121 cm⁻¹, moving the atoms mostly along b, with 51% of its kinetic energy on In, 30% on V and 20% on O (14% on O2); and the lowest mode of the waves that double the cell, at q = (0, 0, 1/2), is 62 cm⁻¹, with 51% of its kinetic energy on In, 25% on V and 24% on O (16% on O2). A mode can be low because its atoms are heavy, so these shares needn't show which atom is held most loosely.", "At 600 K its phonons are strongly damped. Heat then also shifts their frequencies, which is left out, and can change the value by a third or more.", "A separate calculation of its harmonic spectrum, by frozen waves, found no imaginary mode at its own wavevectors.", "The remaining notes are on the crystal's structure and ground state.", "The crystal lies 60 meV per atom above another structure of this formula, a measured one (COD 2106117) in space group Cmcm."]}, "run_times": {"this_property": ["Drawing of randomly displaced supercells: 2 s on 4 vCPUs (Intel Xeon).", "r²SCAN single point, 36 runs: from 7 s (60 atoms, 2×2×2 k-mesh) to 24 s (60 atoms, 12 k-points) on 16 vCPUs, summing to 6.1 min.", "r²SCAN single point, 86 runs: from 9 s (48 atoms, 4 k-points) to 51 s (60 atoms, 6 k-points) on 4 vCPUs, summing to 32 min.", "r²SCAN DFPT permittivity and Born charges with their ground state (12 atoms, 120 k-points, further k-points of its own for the field's response): 10 s on 16 vCPUs (AMD EPYC).", "phono3py and FourPhonon, phonon Boltzmann transport with three-phonon scattering and randomly sampled four-phonon processes, after a fit of force constants to given forces (12 atoms, 693 three-phonon q-points): 3.8 min on 16 vCPUs (AMD EPYC).", "Together these used 4.8 vCPU-hours."]}}